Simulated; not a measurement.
{"formula": "SiC", "space_group": "R3m", "property": "second-order optical susceptibility", "method": {"name": "r²SCAN perturbation theory to third order, for the electrons at low frequency with the ions held", "program": "The DFT code, with our own scripts for the figures over directions", "known_error": "In our tests on 17 crystals with gaps over 1.5 eV in r²SCAN, a main entry was typically 15% from the one measured with infrared light and at worst 3 times it, in NaNO₂, and small entries were far rougher."}, "notes": ["The response has local fields but no excitons, and keeps r²SCAN's own gap, which is about 2.7 eV on its k-mesh, though a mesh can miss the band edges.", "d is half of χ⁽²⁾, in Voigt's notation with x along a and z along c. Symmetry, and Kleinman's at low frequency, gives the entries that aren't listed, and all change sign in the inverted crystal.", "A powder's d is Kurtz and Perry's root mean square over orientations, which ignores phase matching. The largest d is a size, without its sign.", "Miller's ratio is the powder's d over the cube of the mean linear susceptibility.", "The remaining notes are on the crystal's structure and ground state.", "The gap in r²SCAN is typically 20 to 30% too narrow, by our tests."], "values": {"powder_d_pm_per_V": 6.03, "largest_d_with_pump_and_harmonic_polarised_alike_pm_per_V": 10.2, "light_polarised_for_that_d": "along c", "d_pm_per_V": {"d33": 10.2, "d31": -5.76, "d22": 0.73}, "refractive_indices_for_light_polarised": {"across c": 2.558, "along c": 2.598}, "miller_ratio_pm_per_V": 0.034}, "measured": ["Measured on SiC (phase not stated): refractive index 2.654 (single crystal, at 589 nm, in the basal plane, 298 K).", "Measured on SiC (6H, P63mc): refractive index 2.68 (at 620 nm, along c, 293 K).", "Measured on SiC (6H, P63mc): refractive index 2.648 (at 589.5 nm, in the basal plane, 300 K).", "Measured on SiC (hexagonal moissanite, P63mc): refractive index 2.691 (single crystal, at 589 nm, along c).", "Measured on SiC (phase not stated): refractive index 2.57 (at 2000 nm, in the basal plane).", "Measured on SiC (moissanite, P63mc): refractive index 2.654 (single crystal, at 755 nm, along c)."], "structure": {"cell": {"a": 3.078, "c": 83.093}, "sites": [["Si", "3a", 0, 0, 0], ["Si", "3a", 0, 0, 0.0606], ["Si", "3a", 0, 0, 0.1213], ["Si", "3a", 0, 0, 0.2424], ["Si", "3a", 0, 0, 0.3031], ["Si", "3a", 0, 0, 0.4243], ["Si", "3a", 0, 0, 0.5152], ["Si", "3a", 0, 0, 0.6061], ["Si", "3a", 0, 0, 0.697], ["Si", "3a", 0, 0, 0.8182], ["Si", "3a", 0, 0, 0.8788], ["C", "3a", 0, 0, 0.0227], ["C", "3a", 0, 0, 0.0833], ["C", "3a", 0, 0, 0.144], ["C", "3a", 0, 0, 0.2652], ["C", "3a", 0, 0, 0.3258], ["C", "3a", 0, 0, 0.4471], ["C", "3a", 0, 0, 0.538], ["C", "3a", 0, 0, 0.6289], ["C", "3a", 0, 0, 0.7198], ["C", "3a", 0, 0, 0.8409], ["C", "3a", 0, 0, 0.9016]], "relaxed_in": "r²SCAN", "starting_structure": "a calculated one from the Materials Project"}, "ground_state": {"method": "r²SCAN", "program": "dft", "energy_above_hull_meV_per_atom": 0, "magnetic_order": "none"}, "run_times": {"this_property": ["r²SCAN DFPT Raman tensors and χ⁽²⁾ with their ground state (22 atoms, 25 k-points, 675-point k-mesh for the density and further k-points of its own for the field's response): 2.4 min on 16 vCPUs (AMD EPYC)."]}}